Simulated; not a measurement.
{"formula": "NdMn2Ge2", "space_group": "I4/mmm", "property": "altermagnetism and spin splitting", "method": {"name": "r²SCAN", "program": "our DFT code", "known_error": "Its classing of a given order agreed with a second analysis for all 137 antiferromagnets in our tests, so it is as sure as the calculated order and structure."}, "notes": ["These values belong to the calculated collinear order, which may well not be the real one, and another order would have others.", "In the calculated order, spins are opposed in all of the Mn–Mn pairs at 2.95 Å and in none at 4.17 Å. The real crystal's pattern can be another.", "The class leaves out the moments of the 4f electrons that are held in the core, and so holds only while those have no order of their own.", "The remaining notes are on the crystal's structure and ground state.", "Nd is calculated as trivalent, with its 4f electrons held in the core, so their moment and levels are left out. Its PAW file is pslibrary's, regenerated with an added f projector that was set by agreement with VASP.", "r²SCAN can give a metal moments that are too large, or that the real one lacks, and can choose the wrong order.", "r²SCAN's large moments on Mn made several metals' volumes over 5% too large in our tests."], "caution": "The crystal's structure or ground state is in some doubt; see the notes after the results.", "values": {"is_altermagnet_without_4f_moments": false, "largest_spin_moment_within_a_sphere_without_4f_moments_μB": 3.64}, "structure": {"cell": {"a": 4.169, "c": 10.937}, "sites": [["Nd", "2a", 0, 0, 0], ["Mn", "4d", 0, 0.5, 0.25], ["Ge", "4e", 0, 0, 0.3819]], "relaxed_in": "r²SCAN", "starting_structure": "a calculated one from the Materials Project"}, "ground_state": {"method": "r²SCAN", "program": "our DFT code", "energy_above_hull_meV_per_atom": 0, "magnetic_order_without_4f_moments": "antiferromagnetic"}, "notes_on_the_results": {"notes": ["It isn't an altermagnet, since a translation takes one spin's atoms to the other's, which makes the two spins' bands the same at every k-point. None of the orders that were searched is one.", "The remaining notes are on the crystal's structure and ground state.", "In its magnetic order, a distortion shifts atoms by up to 0.03 Å, which is averaged out in the structure that is given."]}}